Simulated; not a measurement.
{"formula": "BaPdPtSn2", "space_group": "P4/nmm", "property": "surface energy and work function", "of": {"face": "(0 0 1)", "terminations": ["Sn, with 2 Pd at 1.24 Å beneath it as cut", "Ba, with Pt at 1.35 Å beneath it as cut"]}, "method": {"name": "r²SCAN on a slab", "program": "dft", "known_error": "In our r²SCAN tests, work functions were 0.2 eV too low on average and up to 0.7 (37 faces of 16 crystals), and five elements' mean surface energies within 21% of measurement; compounds' are untested."}, "notes": ["The surface stress is rough: in our test on one face of a metal, it went from 0.8 to 1.9 N/m with the mesh and the thickness.", "The cut breaks 21.7 Ba–Sn (3.66 to 3.84 Å), 17.3 Ba–Pd (3.54 Å) and 4.3 Pt–Sn (2.71 Å) bonds per nm², for the two new faces together.", "The slab's two sides differ, so its energy and stress are their means, and any pair of numbers is in the order of the terminations.", "The slab is bare and stoichiometric. A learned potential (PET-OMat) chose its cut and starting positions, from which r²SCAN relaxed it, with its middle held. A reconstruction may have been missed, and no other thickness was tried.", "The values leave out spin–orbit coupling."], "structure": {"origin_choice": 2, "cell": {"a": 4.802, "c": 10.542}, "sites": [["Ba", "2c", 0.25, 0.25, 0.2467], ["Pd", "2a", 0.75, 0.25, 0], ["Pt", "2c", 0.25, 0.25, 0.6249], ["Sn", "2b", 0.75, 0.25, 0.5], ["Sn", "2c", 0.25, 0.25, 0.8823]], "relaxed_in": "r²SCAN", "starting_structure": "a guess, made by putting other elements into another crystal's structure, and relaxing or resizing it with learned potentials", "slab": {"atoms": 20, "thickness_A": 21.1, "surface_cell": {"a": 4.8, "b": 4.8, "gamma": 90.0}}}, "values": {"mean_surface_energy_J_per_m2": 0.91, "work_function_eV": [4.49, 1.81], "mean_tensile_surface_stress_averaged_over_directions_N_per_m": 1.0, "outer_atoms_move_out_from_slab_middle_A": [{"Sn": -0.09}, {"Ba": -0.11}]}, "ground_state": {"method": "r²SCAN", "program": "dft", "energy_above_hull_meV_per_atom": 0, "magnetic_order": "none"}, "notes_on_the_results": {"notes": ["Another cut of this face gives 0.87 J/m², as the mean of its two sides."]}, "run_times": {"this_property": ["The learned potential PET-OMat, first guess at the structure, which DFT may not use (10 atoms): 8 s on 4 vCPUs (Intel Xeon).", "The learned potential PET-OMat, screening and relaxations of candidate slabs, 3 runs (at most 112 atoms): from 51 s (1 face) to 6.0 min (13 faces) on 16 vCPUs (AMD EPYC), summing to 8.2 min.", "r²SCAN relaxation in a fixed cell, 6 runs (cell with vacuum): from 49 s (30 atoms, 32 k-points, 5 steps) to 2.4 min (30 atoms, 32 k-points, 8 steps) on 16 vCPUs, summing to 8.8 min.", "r²SCAN single point, 10 runs: from 23 s (10 atoms, 1,008 k-points) to 1.9 min (30 atoms, 60 k-points, cell with vacuum) on 16 vCPUs (Intel Xeon), summing to 10 min.", "Together these used 7.2 vCPU-hours.", "These runs were for 6 cuts of its faces together."]}}